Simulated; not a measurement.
{"formula": "Dy6Ni2Sn", "space_group": "Immm", "property": "Bader charges", "method": {"name": "r²SCAN, with Bader's analysis of the density", "program": "our DFT code", "known_error": "In our tests on ten compounds of lanthanides with 4f in the core, our DFT code's charge on the lanthanide was 0.03 to 0.08 e higher than VASP's, and no other element's differed by more."}, "notes": ["Sites are numbered by element in the order of the structure's list, and are given only where an element's atoms differ by 0.05 e or more.", "A Bader charge is not an oxidation state: in a salt it's usually smaller, and in an alloy it also counts how the atoms share the space.", "Our own script averages the atoms' charges, and gives any maximum of the density on a bond between two like atoms of a non-metal or metalloid to those atoms.", "Electrons between the atoms, as in an electride, count as an atom's unless the density has a maximum there.", "The values leave out spin–orbit coupling.", "The remaining notes are on the crystal's structure and ground state.", "Dy is calculated as trivalent, with its 4f electrons held in the core, so their moment and levels are left out. Its PAW file is pslibrary's, regenerated with an added f projector that was set by agreement with VASP.", "The ground state's values with spin–orbit coupling are our DFT code's without it, plus the changes that VASP finds in r²SCAN, since our DFT code can't add it with our PAW files that hold 4f electrons in the core."], "structure": {"cell": {"a": 9.252, "b": 9.707, "c": 10.083}, "sites": [["Dy", "8l", 0, 0.2945, 0.2292], ["Dy", "8m", 0.1907, 0, 0.1739], ["Dy", "8n", 0.2949, 0.319, 0], ["Ni", "4g", 0, 0.1461, 0], ["Ni", "4i", 0, 0, 0.3753], ["Sn", "2b", 0, 0.5, 0.5], ["Sn", "2d", 0.5, 0, 0.5]], "relaxed_in": "r²SCAN", "starting_structure": "a calculated one from the Materials Project"}, "values": {"mean_charges_e": {"Dy": 0.97, "Ni": -1.85, "Sn": -2.11}, "charges_of_unlike_sites_e": {"Dy1": 0.75, "Dy2": 1.05, "Dy3": 1.1, "Ni1": -1.78, "Ni2": -1.92, "Sn1": -2.21, "Sn2": -2.0}, "mean_basin_volumes_Å3": {"Dy": 22.7, "Ni": 24.5, "Sn": 41.3}}, "ground_state": {"method": "r²SCAN", "program": "our DFT code", "energy_above_hull_meV_per_atom": 37, "magnetic_order_without_4f_moments": "none"}, "run_times": {"this_property": ["Our DFT code, r²SCAN single point with Bader charges (18 atoms, 6×6×6 k-mesh): 37 s on 16 vCPUs (AMD EPYC)."]}}